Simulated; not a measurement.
{"material": "amorphous Sn₆₉Zn₃₁ oxide", "nominal_atomic_percent": {"O": 62.83, "Sn": 25.65, "Zn": 11.52}, "how_its_cells_were_made": "The learned potential PET-MAD-S 1.6 cooled 6 melts of about 101 atoms (starting temperature 3400 to 3800 K) at 75 to 83 K/ps, with its pressure corrected to DFT's, to 45% of their starting temperature, and then to 300 K in a few ps. VASP, in r²SCAN+rVV10 without spin, then relaxed each glass's atoms and volume at 0 K. Springs kept the hot anions from pairing. So fast a quench leaves more disorder than a real glass has, and the composition may really crystallise or unmix.", "cell": "Number 1 of 6. One cell's values scatter about the glass's.", "atoms_in_the_cell": {"O": 64, "Sn": 26, "Zn": 12}, "structure": {"method": "A learned potential's quench, last relaxed in r²SCAN+rVV10 by our DFT code.", "cubic_cell_side_angstrom": 10.865, "positions_angstrom": {"O": [[0.69, 6.63, 9.42], [8.85, 4.8, 4.06], [10.72, 8.38, 7.56], [5.88, 8.74, 8.31], [5.69, 5.22, 9.73], [8.69, 9.45, 9.39], [0.21, 9.08, 0.09], [6.02, 6.03, 6.9], [10.0, 5.96, 1.0], [2.88, 6.25, 3.94], [6.82, 1.84, 10.34], [4.26, 4.67, 1.61], [6.3, 0.63, 8.13], [3.9, 10.33, 6.78], [6.55, 1.78, 2.37], [2.66, 9.1, 3.29], [2.44, 9.46, 8.75], [1.87, 0.01, 5.13], [6.88, 0.86, 5.59], [3.13, 1.39, 8.9], [3.3, 5.0, 6.49], [8.58, 6.77, 6.38], [7.28, 6.93, 0.72], [5.31, 9.83, 2.37], [0.94, 2.0, 3.49], [8.19, 3.73, 6.69], [8.88, 0.99, 8.11], [9.01, 3.55, 10.26], [4.26, 2.51, 0.02], [5.95, 4.18, 4.79], [7.15, 4.37, 1.15], [2.76, 4.23, 8.91], [5.22, 3.21, 7.71], [0.68, 4.24, 5.4], [0.46, 5.21, 3.15], [0.49, 0.29, 8.05], [7.69, 9.74, 3.73], [2.22, 6.78, 1.36], [2.21, 7.95, 6.02], [9.15, 8.25, 2.2], [8.45, 5.97, 8.9], [2.37, 2.24, 6.29], [0.85, 5.99, 7.03], [5.29, 7.12, 2.53], [3.48, 1.36, 2.3], [7.7, 7.05, 3.88], [1.55, 3.66, 1.04], [5.37, 9.3, 5.01], [3.62, 7.07, 8.52], [7.51, 9.83, 0.88], [0.15, 3.3, 8.34], [3.09, 9.56, 0.45], [1.02, 1.36, 10.64], [7.88, 9.25, 6.74], [4.65, 1.28, 4.74], [5.2, 10.61, 10.22], [3.17, 3.7, 3.72], [4.7, 7.63, 0.17], [9.73, 1.81, 5.0], [10.59, 10.85, 2.37], [9.12, 0.85, 0.13], [9.61, 2.82, 2.17], [9.99, 9.93, 5.53], [10.48, 7.39, 4.41]], "Sn": [[4.26, 8.84, 9.54], [2.37, 2.85, 10.3], [5.55, 5.86, 0.74], [9.55, 6.37, 2.91], [1.63, 3.98, 7.18], [9.67, 10.03, 7.7], [9.53, 9.83, 0.99], [2.28, 0.5, 7.33], [8.01, 2.49, 0.99], [7.32, 10.78, 9.89], [6.96, 8.37, 2.28], [3.63, 8.18, 1.87], [6.16, 0.26, 3.72], [4.55, 5.21, 8.09], [2.83, 1.82, 4.18], [2.37, 4.99, 2.31], [10.84, 0.3, 4.27], [8.71, 8.41, 5.08], [1.21, 6.3, 5.06], [5.12, 1.88, 9.2], [3.34, 9.27, 5.09], [8.44, 5.42, 10.8], [6.02, 10.11, 6.75], [10.34, 3.46, 3.99], [7.44, 5.26, 5.58], [1.73, 7.62, 8.04]], "Zn": [[4.29, 0.16, 1.08], [0.63, 7.18, 0.33], [9.11, 3.93, 8.32], [5.65, 2.57, 5.92], [8.4, 1.81, 6.42], [0.35, 1.88, 1.52], [1.53, 10.32, 10.37], [4.81, 2.82, 1.97], [7.16, 7.26, 7.94], [10.32, 1.69, 9.33], [10.03, 6.63, 8.05], [4.23, 5.02, 4.77]]}}, "density": {"method": "The volume that VASP's r²SCAN+rVV10 gave after the learned potential's quench.", "known_error": "It was 4% from the measured density (root mean square) in 45 oxide glasses and dense films.", "g_per_cm3": 6.34}, "thermal_conductivity": {"method": "Calculated by the harmonic theory of Allen and Feldman, in r²SCAN+rVV10 without spin, by our plane-wave PAW DFT code. That relaxed the cell's atoms again at its volume, to 0.003 eV/Å, and found its force constants by perturbation theory, at 500 eV and Γ. They were interpolated to 4×4×4 wavevectors, with the long-ranged forces of the Born charges. A mode's diffusivity sums its couplings to the others by the heat flux, and we gave that sum's delta function a Gaussian's standard deviation of 1 meV, which is four spacings of the lower half of the modes. The modes have Bose–Einstein statistics, and the structure is frozen at every temperature. Anharmonicity, the long free paths of sound waves, any electrons' heat and a film's interfaces are left out.", "known_error": "It usually reads low, and it failed its check on films. For about 55 bulk oxide glasses at room temperature, it gave a median 0.8 of the measured value, and 0.65 to 1.1 for eight in ten. About a quarter of those were measured as diffusivities, which we multiplied by our own heat capacities. For 19 oxide and nitride films the median was 0.8 too, but that range was 0.5 to 1.6, and it predicted the changes between one laboratory's films no better than assuming none. In–Zn and In–Ga–Zn oxides read 0.45 to 0.75, and no oxide of Hf or Zr could be checked. Other temperatures are nearly unchecked, and the cold values can be much lower still, as Si₃N₄'s was at 100 K.", "at_300_k_w_per_m_k": 0.83, "along_x_y_and_z_at_300_k_w_per_m_k": [0.853, 0.783, 0.855], "by_temperature_w_per_m_k": {"100 K": 0.462, "150 K": 0.612, "200 K": 0.713, "250 K": 0.782, "300 K": 0.83, "400 K": 0.889, "500 K": 0.921, "600 K": 0.939}}, "dielectric_response": {"method": "Perturbation theory in r²SCAN+rVV10 by our DFT code, on a shifted 2×2×2 mesh, with the ions' part from the harmonic modes at Γ. One soft mode can dominate that part in a cell.", "known_error": "These weren't themselves checked against measurements. In 356 oxide cells both constants were a median 2% above those of a method in VASP, whose static constant erred by about 25% against measured oxides. That one was 1.6 to 1.8 times too high for five of nine films with much La or Zr, and only 0.4 to 0.6 of the four highest measured constants, those of Nb₂O₅, SrTa₂O₆, LaLuO₃ and a bismuth borate.", "electronic_dielectric_constant": 4.28, "static_dielectric_constant": 16.2, "mean_born_charges_e": {"O": -2.08, "Sn": 4.09, "Zn": 2.23}}, "run_times": ["r²SCAN+rVV10 relaxation, perturbation theory with a field and Allen–Feldman sums in our DFT code (102 atoms): 636 s on 16 vCPUs (AMD EPYC)."]}